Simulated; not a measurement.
{"formula": "V4Ge2CN", "space_group": "P-3m1", "property": "Bader charges", "method": {"name": "r²SCAN, with Bader's analysis of the density", "program": "our DFT code", "known_error": "In our tests on over 100 crystals, our DFT code's and VASP's mean charges of an element differed by 0.01 e in the median, and by about 0.3 e at most, in perchlorates, where our DFT code's match a calculation with all the electrons."}, "notes": ["A Bader charge is not an oxidation state: in a salt it's usually smaller, and in an alloy it also counts how the atoms share the space.", "Our own script averages the atoms' charges, and gives any maximum of the density on a bond between two like atoms of a non-metal or metalloid to those atoms.", "Electrons between the atoms, as in an electride, count as an atom's unless the density has a maximum there."], "caution": "The crystal's structure or ground state is in some doubt; see the notes after the results.", "structure": {"cell": {"a": 2.999, "c": 12.129}, "sites": [["V", "2d", "1/3", "2/3", 0.0875], ["V", "2d", "1/3", "2/3", 0.4147], ["Ge", "2d", "1/3", "2/3", 0.7499], ["C", "1a", 0, 0, 0], ["N", "1b", 0, 0, 0.5]], "relaxed_in": "r²SCAN", "starting_structure": "a calculated one, made by putting other elements into a structure from the Materials Project or the Crystallography Open Database and relaxing it with the learned potential PET-OMat"}, "values": {"mean_charges_e": {"V": 1.29, "Ge": -0.8, "C": -1.79, "N": -1.75}, "mean_basin_volumes_Å3": {"V": 9.1, "Ge": 18.7, "C": 10.8, "N": 10.0}}, "ground_state": {"method": "r²SCAN", "program": "our DFT code", "energy_above_hull_meV_per_atom": 37, "magnetic_order": "antiferromagnetic"}, "notes_on_the_results": {"notes": ["The remaining notes are on the crystal's structure and ground state.", "DFT often gives a metal weak moments that the real one lacks, so this one's may not be real."]}, "run_times": {"this_property": ["Our DFT code, r²SCAN single point with Bader charges (8 atoms, 1,156 k-points, spin-polarised): 41 s on 16 vCPUs (AMD EPYC)."]}}